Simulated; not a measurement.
{"formula": "Ag2Bi2Al2S3Cl8", "space_group": "P-62c", "property": "band gap under pressure", "method": {"name": "r²SCAN+rVV10, from cells of slightly less and more volume with the shape and atoms relaxed, at 0 K", "program": "dft", "known_error": "In our tests of r²SCAN on nine mostly stiff crystals without moments, the gap's dE/d ln V was on average 1.0 eV from the measured one and its dE/dP 7 meV per GPa, though a soft crystal's error per GPa can be many times that."}, "notes": ["Its molecules, chains or layers are only weakly bound to one another, so the modulus, and any slope per GPa, is rough.", "The slopes leave out spin–orbit coupling, which can change them.", "The remaining notes are on the crystal's structure and ground state.", "r²SCAN+rVV10 puts Cu's and Ag's filled d levels too high, so such a compound's gap is typically 1 to 2 eV too narrow, and can close.", "With spin–orbit coupling a gap in r²SCAN+rVV10 is usually too narrow, so it needn't be nearer the real one than the gap without."], "caution": "Some of these results are doubtful; see the notes after them.", "values": {"gap_slope_with_pressure_meV_per_GPa": -29.9, "gap_slope_with_log_volume_eV": 0.72, "least_direct_gap_slope_with_log_volume_eV": 0.72, "hydrostatic_bulk_modulus_GPa": 23.9}, "structure": {"cell": {"a": 6.892, "c": 22.016}, "sites": [["Ag", "2b", 0, 0, 0.25], ["Ag", "2c", "1/3", "2/3", 0.25], ["Bi", "4f", "1/3", "2/3", 0.6709], ["Al", "4f", "1/3", "2/3", 0.0802], ["S", "6h", 0.3794, 0.0475, 0.25], ["Cl", "4f", "1/3", "2/3", 0.5157], ["Cl", "12i", 0.099, 0.7592, 0.1165]], "relaxed_in": "r²SCAN+rVV10", "starting_structure": "a calculated one from the Materials Project"}, "ground_state": {"method": "r²SCAN+rVV10", "program": "dft", "energy_above_hull_meV_per_atom": 6, "band_gap_eV": 2.14, "band_gap_with_spin_orbit_eV": 1.39, "magnetic_order": "none"}, "notes_on_the_results": {"notes": ["With 2% less and more volume (steps of 0.02 in ln V), and the shape and atoms relaxed, the pressure changes by +0.52 and −0.43 GPa, which is a bulk modulus of 23.9 GPa. Each 1% of volume changes a by 0.25% and c by 0.50%.", "The r²SCAN+rVV10 gap changes by −11 meV when squeezed and by +17 meV when stretched, so dE/d ln V is 0.72 eV and dE/dP is −29.9 meV per GPa.", "The gap stays direct, so the least direct gap has nearly the same slope.", "A slope of under 1 eV in the volume is within the method's error, so even its sign is unsure.", "The remaining notes are on the crystal's structure and ground state.", "The ground state's band edges weren't searched for again with spin–orbit coupling, so its gap with that may be too wide."]}, "run_times": {"this_property": ["r²SCAN+rVV10 relaxation in a fixed cell, 5 runs (34 atoms, 72 k-points): from 27 s (1 step) to 69 s (5 steps) on 16 vCPUs (AMD EPYC), summing to 4.2 min.", "r²SCAN+rVV10 single point with band energies, 3 runs (34 atoms, bands at 20 k-points): from 25 s to 26 s (both of those: 16 k-points) on 16 vCPUs (AMD EPYC), summing to 77 s.", "Together these used 88 vCPU-minutes."]}}